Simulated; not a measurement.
{"formula": "K8Na3Tl13", "space_group": "R-3m", "property": "Bader charges", "method": {"name": "r²SCAN, with Bader's analysis of the density", "program": "our DFT code", "known_error": "In our tests on over 100 crystals, our DFT code's and VASP's mean charges of an element differed by 0.01 e in the median, and by about 0.3 e at most, in perchlorates, where our DFT code's match a calculation with all the electrons."}, "notes": ["Sites are numbered by element in the order of the structure's list, and are given only where an element's atoms differ by 0.05 e or more.", "A Bader charge is not an oxidation state: in a salt it's usually smaller, and in an alloy it also counts how the atoms share the space.", "Our own script averages the atoms' charges, and gives any maximum of the density on a bond between two like atoms of a non-metal or metalloid to those atoms.", "Electrons between the atoms, as in an electride, count as an atom's unless the density has a maximum there.", "The values leave out spin–orbit coupling."], "values": {"mean_charges_e": {"K": 0.71, "Na": 0.76, "Tl": -0.61}, "charges_of_unlike_sites_e": {"Tl1": -0.18, "Tl2": -0.67, "Tl3": -0.62}, "mean_basin_volumes_Å3": {"K": 27.9, "Na": 11.2, "Tl": 44.6}}, "structure": {"cell": {"a": 11.127, "c": 23.388}, "sites": [["K", "6c", 0, 0, 0.2398], ["K", "18h", 0.1334, 0.8666, 0.4143], ["Na", "9d", 0.5, 0, 0.5], ["Tl", "3a", 0, 0, 0], ["Tl", "18h", 0.1085, 0.8915, 0.1057], ["Tl", "18h", 0.165, 0.835, 0.6905]], "relaxed_in": "r²SCAN", "starting_structure": "a calculated one from the Materials Cloud three-dimensional crystals database, as copied in the data set Massive Atomic Diversity"}, "ground_state": {"method": "r²SCAN", "program": "our DFT code", "energy_above_hull_meV_per_atom": 0, "magnetic_order": "none"}, "run_times": {"this_property": ["Our DFT code, r²SCAN single point with Bader charges (24 atoms, 5×5×5 k-mesh): 32 s on 16 vCPUs (AMD EPYC)."]}}